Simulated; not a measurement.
{"series": "A free film of anatase (I4₁/amd) TiO2 with (100) faces, 8 layers of cations thick, in a 2×1 cell, at its crystal's own lattice, with n × (O replaced by 2 F) on each face of the cell", "what_changes": "the number n", "about": "These values are gathered from the members' own records, and the series may have further members that aren't given here. A pair of members is compared in the methods that have both. The methods disagree on it if two put it in opposite orders, each by more than any stated margin, and it's otherwise too close to tell if one is within that margin. Signs are counted likewise. A percentage is null where the mean size is within the margin. Agreement between methods doesn't show that they're right.", "quantities": [{"quantity": "the mean surface energy of its two faces, against free HF and H2O at 0 K, in J/m²", "methods_and_checks": ["Single points, in VASP unless another code is named, on r²SCAN+rVV10 structures that the learned potential PET-MAD searched, at 0 K with static nuclei. One-shot HSE06 is HSE06's energy and levels on r²SCAN+rVV10's orbitals, without self-consistency. It hasn't been checked against measurements. A search with twice the effort, from another seed, found a lower form, by over 0.02 J/m², in 3 of 34 films with an ending or moved ions that keep their phase. The largest gain was 0.09 J/m², or 8% of their mean surface energy. The records give the forms so found, but a film with no such start may have missed as much."], "members": [{"member": "n = 2", "r²SCAN+rVV10": 0.192, "r²SCAN": 0.028, "PBEsol": 0.026, "LDA": 0.148, "one-shot HSE06": 0.003}, {"member": "n = 4", "r²SCAN+rVV10": -0.489, "r²SCAN": -0.621, "PBEsol": -0.548, "LDA": -0.544, "one-shot HSE06": -0.564}], "agreement": {"margin": 0.02, "all methods": {"on_each_member's_sign": {"agree": 1, "disagree": 0, "too_close_to_tell": 1}, "on_each_pair's_order": {"agree": 1, "disagree": 0}}, "r²SCAN against r²SCAN+rVV10": {"on_each_member's_sign": {"agree": 2, "disagree": 0}, "on_each_pair's_order": {"agree": 1, "disagree": 0}, "mean_difference": -0.148, "mean_absolute_difference_as_percent_of_the_mean_size": 43.5, "mean_absolute_difference_in_changes_between_members_as_percent_of_their_mean_size": 4.7}, "PBEsol against r²SCAN+rVV10": {"on_each_member's_sign": {"agree": 2, "disagree": 0}, "on_each_pair's_order": {"agree": 1, "disagree": 0}, "mean_difference": -0.113, "mean_absolute_difference_as_percent_of_the_mean_size": 33.0, "mean_absolute_difference_in_changes_between_members_as_percent_of_their_mean_size": 15.7}, "LDA against r²SCAN+rVV10": {"on_each_member's_sign": {"agree": 2, "disagree": 0}, "on_each_pair's_order": {"agree": 1, "disagree": 0}, "mean_difference": -0.0495, "mean_absolute_difference_as_percent_of_the_mean_size": 14.5, "mean_absolute_difference_in_changes_between_members_as_percent_of_their_mean_size": 1.6}, "one-shot HSE06 against r²SCAN+rVV10": {"on_each_member's_sign": {"agree": 1, "disagree": 0, "too_close_to_tell": 1}, "on_each_pair's_order": {"agree": 1, "disagree": 0}, "mean_difference": -0.132, "mean_absolute_difference_as_percent_of_the_mean_size": 38.8, "mean_absolute_difference_in_changes_between_members_as_percent_of_their_mean_size": 16.7}}}, {"quantity": "the film's energy over the compound's usual crystal, against free HF and H2O at 0 K, in meV per cation", "methods_and_checks": ["Single points, in VASP unless another code is named, on r²SCAN+rVV10 structures that the learned potential PET-MAD searched, at 0 K with static nuclei. One-shot HSE06 is HSE06's energy and levels on r²SCAN+rVV10's orbitals, without self-consistency. It hasn't been checked against measurements. A search with twice the effort, from another seed, found a lower form, by over 0.02 J/m², in 3 of 34 films with an ending or moved ions that keep their phase. The largest gain was 0.09 J/m², or 8% of their mean surface energy. The records give the forms so found, but a film with no such start may have missed as much."], "members": [{"member": "n = 2", "r²SCAN+rVV10": 49.5, "r²SCAN": -34.6, "PBEsol": -56.2, "LDA": 5.7, "one-shot HSE06": -89.6}, {"member": "n = 4", "r²SCAN+rVV10": -141.5, "r²SCAN": -216.7, "PBEsol": -217.2, "LDA": -188.4, "one-shot HSE06": -248.9}], "agreement": {"margin": 3.0, "all methods": {"on_each_member's_sign": {"agree": 1, "disagree": 1}, "on_each_pair's_order": {"agree": 1, "disagree": 0}}, "r²SCAN against r²SCAN+rVV10": {"on_each_member's_sign": {"agree": 1, "disagree": 1}, "on_each_pair's_order": {"agree": 1, "disagree": 0}, "mean_difference": -79.6, "mean_absolute_difference_as_percent_of_the_mean_size": 83.4, "mean_absolute_difference_in_changes_between_members_as_percent_of_their_mean_size": 4.7}, "PBEsol against r²SCAN+rVV10": {"on_each_member's_sign": {"agree": 1, "disagree": 1}, "on_each_pair's_order": {"agree": 1, "disagree": 0}, "mean_difference": -90.7, "mean_absolute_difference_as_percent_of_the_mean_size": 95.0, "mean_absolute_difference_in_changes_between_members_as_percent_of_their_mean_size": 15.7}, "LDA against r²SCAN+rVV10": {"on_each_member's_sign": {"agree": 2, "disagree": 0}, "on_each_pair's_order": {"agree": 1, "disagree": 0}, "mean_difference": -45.4, "mean_absolute_difference_as_percent_of_the_mean_size": 47.5, "mean_absolute_difference_in_changes_between_members_as_percent_of_their_mean_size": 1.6}, "one-shot HSE06 against r²SCAN+rVV10": {"on_each_member's_sign": {"agree": 1, "disagree": 1}, "on_each_pair's_order": {"agree": 1, "disagree": 0}, "mean_difference": -123.0, "mean_absolute_difference_as_percent_of_the_mean_size": 129.1, "mean_absolute_difference_in_changes_between_members_as_percent_of_their_mean_size": 16.6}}}, {"quantity": "the film's gap, in eV", "methods_and_checks": ["Single points, in VASP unless another code is named, on r²SCAN+rVV10 structures that the learned potential PET-MAD searched, at 0 K with static nuclei. One-shot HSE06 is HSE06's energy and levels on r²SCAN+rVV10's orbitals, without self-consistency. The crystals' ionisation energies in HSE06, one-shot or self-consistent, against 9 from photoemission on oxides and GaN: 7% off on average (our mark is 10%), and 3 are too large in size; the changes between them are 71% off (mark 50%), and 24 of 27 go the right way. This missed our marks. A search with twice the effort, from another seed, found a lower form, by over 0.02 J/m², in 3 of 34 films with an ending or moved ions that keep their phase. The largest gain was 0.09 J/m², or 8% of their mean surface energy. The records give the forms so found, but a film with no such start may have missed as much. One-shot gaps are wider than self-consistent ones by 10% in TiO2, 32% in CeO2, and within 5% of them in our other compounds that had both."], "members": [{"member": "n = 2", "r²SCAN+rVV10": 2.79, "one-shot HSE06": 4.31}, {"member": "n = 4", "r²SCAN+rVV10": 2.73, "one-shot HSE06": 4.25}], "agreement": {"margin": 0.05, "one-shot HSE06 against r²SCAN+rVV10": {"on_each_member's_sign": {"agree": 2, "disagree": 0}, "on_each_pair's_order": {"agree": 1, "disagree": 0}, "mean_difference": 1.52, "mean_absolute_difference_as_percent_of_the_mean_size": 55.1, "mean_absolute_difference_in_changes_between_members_as_percent_of_their_mean_size": 0.0}}}, {"quantity": "the crystal's ionisation energy through the film's faces, as their mean, in eV", "methods_and_checks": ["Single points, in VASP unless another code is named, on r²SCAN+rVV10 structures that the learned potential PET-MAD searched, at 0 K with static nuclei. One-shot HSE06 is HSE06's energy and levels on r²SCAN+rVV10's orbitals, without self-consistency. The crystals' ionisation energies in HSE06, one-shot or self-consistent, against 9 from photoemission on oxides and GaN: 7% off on average (our mark is 10%), and 3 are too large in size; the changes between them are 71% off (mark 50%), and 24 of 27 go the right way. This missed our marks. A search with twice the effort, from another seed, found a lower form, by over 0.02 J/m², in 3 of 34 films with an ending or moved ions that keep their phase. The largest gain was 0.09 J/m², or 8% of their mean surface energy. The records give the forms so found, but a film with no such start may have missed as much. One-shot gaps are wider than self-consistent ones by 10% in TiO2, 32% in CeO2, and within 5% of them in our other compounds that had both."], "members": [{"member": "n = 2", "r²SCAN+rVV10": 8.68, "one-shot HSE06": 9.37}, {"member": "n = 4", "r²SCAN+rVV10": 9.7, "one-shot HSE06": 10.4}], "agreement": {"margin": 0.05, "one-shot HSE06 against r²SCAN+rVV10": {"on_each_member's_sign": {"agree": 2, "disagree": 0}, "on_each_pair's_order": {"agree": 1, "disagree": 0}, "mean_difference": 0.695, "mean_absolute_difference_as_percent_of_the_mean_size": 7.6, "mean_absolute_difference_in_changes_between_members_as_percent_of_their_mean_size": 1.0}}}, {"quantity": "the energy of the change from the bare film, against free HF and H2O at 0 K, in eV for each (O replaced by 2 F)", "methods_and_checks": ["Single points, in VASP unless another code is named, on r²SCAN+rVV10 structures that the learned potential PET-MAD searched, at 0 K with static nuclei. One-shot HSE06 is HSE06's energy and levels on r²SCAN+rVV10's orbitals, without self-consistency. It hasn't been checked against measurements. A search with twice the effort, from another seed, found a lower form, by over 0.02 J/m², in 3 of 34 films with an ending or moved ions that keep their phase. The largest gain was 0.09 J/m², or 8% of their mean surface energy. The records give the forms so found, but a film with no such start may have missed as much."], "members": [{"member": "n = 2", "r²SCAN+rVV10": -1.745, "r²SCAN": -1.696, "PBEsol": -1.497, "LDA": -1.703, "one-shot HSE06": -1.538}, {"member": "n = 4", "r²SCAN+rVV10": -1.636, "r²SCAN": -1.576, "PBEsol": -1.393, "LDA": -1.628, "one-shot HSE06": -1.406}], "agreement": {"margin": 0.03, "all methods": {"on_each_member's_sign": {"agree": 2, "disagree": 0}, "on_each_pair's_order": {"agree": 1, "disagree": 0}}, "r²SCAN against r²SCAN+rVV10": {"on_each_member's_sign": {"agree": 2, "disagree": 0}, "on_each_pair's_order": {"agree": 1, "disagree": 0}, "mean_difference": 0.0545, "mean_absolute_difference_as_percent_of_the_mean_size": 3.2, "mean_absolute_difference_in_changes_between_members_as_percent_of_their_mean_size": 10.1}, "PBEsol against r²SCAN+rVV10": {"on_each_member's_sign": {"agree": 2, "disagree": 0}, "on_each_pair's_order": {"agree": 1, "disagree": 0}, "mean_difference": 0.245, "mean_absolute_difference_as_percent_of_the_mean_size": 14.5, "mean_absolute_difference_in_changes_between_members_as_percent_of_their_mean_size": 4.6}, "LDA against r²SCAN+rVV10": {"on_each_member's_sign": {"agree": 2, "disagree": 0}, "on_each_pair's_order": {"agree": 1, "disagree": 0}, "mean_difference": 0.025, "mean_absolute_difference_as_percent_of_the_mean_size": 1.5, "mean_absolute_difference_in_changes_between_members_as_percent_of_their_mean_size": 31.2}, "one-shot HSE06 against r²SCAN+rVV10": {"on_each_member's_sign": {"agree": 2, "disagree": 0}, "on_each_pair's_order": {"agree": 1, "disagree": 0}, "mean_difference": 0.219, "mean_absolute_difference_as_percent_of_the_mean_size": 12.9, "mean_absolute_difference_in_changes_between_members_as_percent_of_their_mean_size": 21.1}}}, {"quantity": "the mean surface stress, in N/m", "methods_and_checks": ["Single points, in VASP unless another code is named, on r²SCAN+rVV10 structures that the learned potential PET-MAD searched, at 0 K with static nuclei. One-shot HSE06 is HSE06's energy and levels on r²SCAN+rVV10's orbitals, without self-consistency. It hasn't been checked against measurements. A search with twice the effort, from another seed, found a lower form, by over 0.02 J/m², in 3 of 34 films with an ending or moved ions that keep their phase. The largest gain was 0.09 J/m², or 8% of their mean surface energy. The records give the forms so found, but a film with no such start may have missed as much."], "members": [{"member": "n = 2", "r²SCAN+rVV10": 1.52}, {"member": "n = 4", "r²SCAN+rVV10": 0.28}]}]}